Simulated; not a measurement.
{"material": "amorphous Si₅₇Al₂₇Mg₁₆ oxide", "family": "silicate glasses and oxynitrides", "design": {"base": "Si", "second": "Mg", "second_percent": 16, "third": "Al", "third_percent": 27, "fourth": null, "fourth_percent": 0, "nitrogen": 0}, "nominal_atomic_percent": {"Al": 9.98, "Mg": 5.91, "O": 63.03, "Si": 21.07}, "method": "One cell of this glass, which learned potentials quenched from the melt and DFT then relaxed. One cell's values scatter about the glass's. Springs kept the hot anions from pairing. So fast a quench leaves more disorder than a real glass has, and the composition may really crystallise or unmix. VASP then calculated the cells in r²SCAN+rVV10 at one k-point, without spin. A cell counts as relaxed if no force is over 0.15 eV/Å. A learned potential proposes how the ions follow a strain or a field, and directions in which it slides are pinned. That can leave one cell's modulus a fifth too high. The moduli are Voigt's averages, an upper bound. Neighbours are counted within 1.32 times the cation's usual distance to its three nearest anions, and their means are over the cations. The mean bond length averages each kind of bond's median. The formation energy is from the elements' crystals and molecules, whose runs had their own cutoff and k-meshes, with no correction. The electrons' responses are plain r²SCAN's. The spectrum is of independent electrons on a finer mesh, with the empty bands raised by HSE06's shift. Tauc's line is fitted where α is 30,000 to 200,000 per cm, and no gap is given where it ends well below the cells' lowest transitions. The index is at 633 nm, from ε∞ in a finite field, with that spectrum's dispersion.", "check_against_measurements": {"summary": "Against measurements on dense films and bulk glasses of oxides and oxynitrides, this method's mean error, and its root-mean-square error in a change, were: density 1% low and 5% (45 cases); Young's modulus 18% low and 21% (29 cases); index 1% high and 3% (34 cases); dielectric constant κ 3% low and 37% (76 cases); Tauc gap 13% low and 23% (31 cases, and 1 with no value). Over amorphous materials of all sorts, they were 1% high and 2% for 50 bond lengths, and 1% high and 13% for 53 coordination numbers. No formation energy or thermal conductivity was compared.", "properties": {"density": {"bar": "met", "least_change_taken_as_resolved": "12%"}, "Young's modulus": {"bar": "missed, with an error in a change of 21% (23% among films), against a bar of 11% and 64% for predicting no change", "least_change_taken_as_resolved": "26%"}, "refractive index": {"bar": "missed, with an error in a change of 4.1% among films, against a bar of 3.5% and 19% for predicting no change", "least_change_taken_as_resolved": "7%"}, "dielectric constant κ": {"bar": "missed, with an error in a change of 37% (45% among films), against a bar of 15% and 90% for predicting no change", "least_change_taken_as_resolved": "57%"}, "Tauc gap": {"bar": "missed, with an error in a change of 23%, against a bar of 9% and 39% for predicting no change", "least_change_taken_as_resolved": "26%"}, "mean bond length": {"bar": "missed, with an error in a change of 2.7% among films, against a bar of 2% and 22% for predicting no change", "least_change_taken_as_resolved": "4%"}, "mean coordination number": {"bar": "missed, with an error in a change of 13% (15% among films), against a bar of 10% and 69% for predicting no change", "least_change_taken_as_resolved": "17%"}}}, "atoms_in_the_cell": {"Al": 10, "Mg": 6, "O": 63, "Si": 21}, "density_g_per_cm3": 2.632, "youngs_modulus_gpa": 83.535, "mean_coordination": 4.216, "mean_bond_length_angstrom": 1.755, "formation_energy_ev_per_atom": -3.014, "bulk_modulus_gpa": 47.001, "shear_modulus_gpa": 34.697, "failures": [], "structure_from_the_learned_potential": {"cubic_cell_side_angstrom": 10.855, "positions_angstrom": {"Al": [[3.118, 0.291, 8.92], [3.405, 4.576, 2.955], [8.566, 3.053, 1.673], [6.65, 8.896, 3.085], [10.812, 8.478, 0.454], [10.579, 8.429, 5.227], [4.039, 7.122, 9.134], [7.739, 7.92, 10.6], [2.091, 6.919, 4.694], [7.295, 3.234, 9.384]], "Mg": [[1.834, 1.06, 5.342], [9.937, 7.412, 7.972], [6.105, 4.593, 6.96], [10.479, 5.479, 3.397], [3.981, 3.571, 8.823], [7.444, 0.267, 0.84]], "O": [[9.0, 3.241, 9.033], [9.703, 3.515, 2.963], [2.813, 1.049, 2.278], [7.997, 7.505, 8.739], [4.53, 2.066, 0.624], [6.526, 8.72, 1.233], [0.694, 1.156, 6.916], [9.053, 10.025, 7.773], [6.591, 6.605, 10.835], [4.589, 8.512, 10.06], [4.751, 10.388, 1.202], [4.338, 5.444, 9.837], [10.291, 5.534, 9.728], [7.004, 6.514, 6.303], [6.877, 4.931, 8.772], [7.559, 7.598, 3.816], [4.103, 7.76, 1.574], [0.674, 3.602, 8.332], [9.056, 1.424, 1.126], [2.566, 7.378, 8.285], [10.165, 9.816, 4.286], [7.07, 1.444, 10.001], [8.209, 9.687, 10.333], [0.666, 8.346, 6.742], [8.914, 5.544, 4.766], [0.404, 7.135, 4.267], [2.705, 2.027, 8.541], [2.518, 8.696, 3.407], [2.559, 9.977, 7.781], [5.749, 2.736, 8.399], [1.488, 7.881, 1.034], [8.662, 4.503, 0.681], [2.092, 5.558, 5.737], [2.678, 0.229, 10.61], [2.688, 6.258, 3.06], [6.99, 0.734, 7.449], [10.233, 3.416, 5.437], [0.028, 5.637, 1.577], [4.846, 0.244, 8.963], [4.791, 4.346, 1.979], [6.196, 3.904, 10.772], [9.135, 7.803, 6.02], [6.876, 2.529, 1.94], [6.618, 9.031, 7.163], [2.052, 3.63, 2.428], [0.761, 1.805, 3.76], [2.225, 2.969, 6.179], [3.936, 4.153, 4.538], [5.124, 9.051, 3.95], [10.24, 0.528, 9.816], [7.641, 3.721, 6.221], [4.148, 4.493, 7.125], [9.701, 5.192, 7.288], [9.294, 7.304, 0.503], [0.671, 1.816, 1.037], [9.046, 1.34, 4.157], [3.047, 8.213, 5.714], [5.37, 6.954, 8.063], [7.793, 10.262, 2.843], [3.248, 10.772, 4.949], [10.586, 10.071, 1.154], [10.522, 8.739, 9.521], [7.837, 10.289, 5.367]], "Si": [[1.598, 2.121, 2.323], [8.085, 6.928, 5.145], [10.141, 2.481, 4.12], [2.606, 7.659, 2.131], [9.027, 4.387, 5.988], [5.977, 5.399, 10.043], [9.784, 5.656, 0.466], [8.779, 10.609, 4.106], [5.564, 3.173, 1.261], [6.776, 7.51, 7.644], [3.123, 4.334, 5.902], [7.655, 10.239, 6.944], [9.498, 10.023, 9.329], [10.424, 0.714, 0.583], [3.638, 9.342, 4.484], [10.107, 4.306, 8.651], [4.951, 8.824, 0.71], [2.22, 8.534, 7.233], [3.649, 0.706, 0.918], [1.432, 2.393, 7.549], [6.085, 1.162, 8.711]]}}, "structure_relaxed_by_dft": {"cubic_cell_side_angstrom": 10.83, "positions_angstrom": {"Al": [[3.108, 0.28, 8.907], [3.414, 4.575, 2.965], [8.55, 3.053, 1.67], [6.634, 8.872, 3.059], [10.797, 8.461, 0.448], [10.546, 8.419, 5.2], [4.0, 7.09, 9.117], [7.73, 7.909, 10.574], [2.074, 6.898, 4.683], [7.279, 3.229, 9.358]], "Mg": [[1.815, 1.037, 5.341], [9.919, 7.406, 7.936], [6.064, 4.537, 6.942], [10.453, 5.473, 3.386], [3.952, 3.564, 8.838], [7.44, 0.273, 0.831]], "O": [[8.982, 3.233, 9.009], [9.693, 3.521, 2.954], [2.811, 1.035, 2.293], [7.992, 7.483, 8.722], [4.513, 2.063, 0.626], [6.521, 8.707, 1.208], [0.67, 1.144, 6.908], [9.038, 10.005, 7.739], [6.582, 6.598, 10.81], [4.531, 8.493, 10.035], [4.736, 10.353, 1.205], [4.315, 5.429, 9.834], [10.28, 5.527, 9.708], [6.976, 6.491, 6.287], [6.86, 4.922, 8.739], [7.534, 7.57, 3.789], [4.119, 7.722, 1.585], [0.683, 3.604, 8.311], [9.044, 1.431, 1.12], [2.53, 7.335, 8.261], [10.15, 9.81, 4.26], [7.053, 1.443, 9.973], [8.201, 9.674, 10.299], [0.659, 8.336, 6.709], [8.89, 5.525, 4.753], [0.392, 7.123, 4.243], [2.693, 2.01, 8.532], [2.521, 8.681, 3.397], [2.555, 9.947, 7.763], [5.725, 2.735, 8.373], [1.502, 7.87, 1.021], [8.644, 4.506, 0.688], [2.049, 5.531, 5.716], [2.661, 0.225, 10.593], [2.685, 6.242, 3.061], [6.969, 0.738, 7.416], [10.211, 3.402, 5.438], [0.059, 5.625, 1.569], [4.833, 0.236, 8.945], [4.789, 4.35, 1.976], [6.184, 3.895, 10.74], [9.105, 7.791, 5.995], [6.866, 2.523, 1.938], [6.602, 9.004, 7.149], [2.065, 3.62, 2.452], [0.758, 1.794, 3.761], [2.218, 2.944, 6.161], [3.949, 4.168, 4.552], [5.124, 9.029, 3.943], [10.235, 0.541, 9.782], [7.616, 3.698, 6.212], [4.103, 4.491, 7.143], [9.674, 5.189, 7.27], [9.287, 7.297, 0.505], [0.684, 1.828, 1.036], [9.011, 1.349, 4.131], [3.043, 8.178, 5.701], [5.353, 6.937, 8.072], [7.774, 10.241, 2.813], [3.246, 10.744, 4.963], [10.571, 10.053, 1.149], [10.513, 8.72, 9.489], [7.817, 10.257, 5.338]], "Si": [[1.602, 2.115, 2.332], [8.055, 6.907, 5.126], [10.116, 2.48, 4.113], [2.612, 7.636, 2.126], [8.998, 4.373, 5.978], [5.961, 5.396, 10.014], [9.774, 5.65, 0.469], [8.755, 10.591, 4.078], [5.554, 3.17, 1.257], [6.76, 7.481, 7.635], [3.099, 4.324, 5.902], [7.635, 10.215, 6.916], [9.491, 10.007, 9.295], [10.414, 0.723, 0.575], [3.639, 9.316, 4.482], [10.087, 4.303, 8.63], [4.939, 8.793, 0.701], [2.211, 8.504, 7.214], [3.639, 0.699, 0.926], [1.422, 2.379, 7.536], [6.067, 1.16, 8.681]]}}, "run_times": ["melt and quench on the learned potential PET-MAD-S 1.6 (with VASP's single points, to correct its pressure), 6 runs (100 atoms): 4,120 to 6,064 s each on 4 vCPUs (AMD EPYC, Intel Xeon).", "r²SCAN+rVV10 relaxation in VASP, 6 runs (100 atoms): 224 to 650 s each on 16 vCPUs (AMD EPYC, Intel Xeon).", "r²SCAN response to a field in VASP, 4 runs (100 atoms): 531 to 1,105 s each on 16 vCPUs (AMD EPYC, Intel Xeon).", "r²SCAN+rVV10 force constants in VASP, 4 runs (100 atoms): 425 to 692 s each on 16 vCPUs (AMD EPYC, Intel Xeon).", "r²SCAN+rVV10 elastic constants in VASP, 6 runs (100 atoms): 606 to 1,158 s each on 16 vCPUs (AMD EPYC, Intel Xeon).", "HSE06 levels in VASP, 4 runs (100 atoms): 98 to 151 s each on 16 vCPUs (AMD EPYC, Intel Xeon).", "r²SCAN optical spectrum in VASP, 4 runs (100 atoms): 344 to 445 s each on 16 vCPUs (AMD EPYC, Intel Xeon)."]}